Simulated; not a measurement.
{"formula": "Y3Rh4Zn4", "space_group": "Immm", "property": "electric field gradients and quadrupole couplings", "method": {"name": "r²SCAN", "program": "dft", "known_error": "In our tests on 74 crystals, 83 quadrupole couplings of various elements lay typically 10% from the measured ones, and within 25% four times in five, though small ones can be far off."}, "notes": ["The gradients are for atoms at rest. Vzz is the tensor's principal value of largest size. A coupling is the size of eQVzz/h, for the isotope's tabulated quadrupole moment Q (Stone, IAEA, INDC(NDS)-0833, 2021). A site's number counts its element's sites in the structure's order."], "caution": "Some of these results are doubtful; see the notes after them.", "values": {"sites": {"Y1": {"Vzz_1e21_V_per_m2": -1.11, "asymmetry": 0.16}, "Y2": {"Vzz_1e21_V_per_m2": 5.84, "asymmetry": 0.9}, "Rh1": {"Vzz_1e21_V_per_m2": 7.27, "asymmetry": 0.13}, "Rh2": {"Vzz_1e21_V_per_m2": 4.6, "asymmetry": 0.02}, "Zn": {"Vzz_1e21_V_per_m2": -1.97, "asymmetry": 0.46, "Vzz_axis": "at 24° to its shortest bond (to Rh)", "isotope": "67Zn", "quadrupole_coupling_size_MHz": 5.82, "highest_NQR_line_MHz": 1.68}}}, "structure": {"cell": {"a": 4.085, "b": 7.02, "c": 13.832}, "sites": [["Y", "2a", 0, 0, 0], ["Y", "4j", 0.5, 0, 0.374], ["Rh", "4h", 0, 0.1889, 0.5], ["Rh", "4i", 0, 0, 0.2214], ["Zn", "8l", 0, 0.3096, 0.328]], "relaxed_in": "r²SCAN", "starting_structure": "a calculated one from the Alexandria database"}, "ground_state": {"method": "r²SCAN", "program": "dft", "energy_above_hull_meV_per_atom": 50, "magnetic_order": "none"}, "notes_on_the_results": {"notes": ["At Y1, Y2, Rh1 and Rh2, a coarser mesh of k-points may change the gradient by up to a quarter, or by 0.04 × 10²¹ V/m² where it is small.", "Where the asymmetry is near 1, Vzz's sign and axis say little."]}, "run_times": {"this_property": ["r²SCAN single point with electric field gradients (11 atoms, 1,024 k-points): 16 s on 16 vCPUs (AMD EPYC).", "r²SCAN single point with electric field gradients (11 atoms, 432 k-points): 28 s on 4 vCPUs (AMD EPYC).", "Together these used 6.1 vCPU-minutes."]}}